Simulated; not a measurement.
{"formula": "Ba3SrTi4O12", "space_group": "I4mm", "property": "second-order optical susceptibility", "method": {"name": "r²SCAN perturbation theory to third order, for the electrons at low frequency with the ions held", "program": "The DFT code, with our own scripts for the figures over directions", "known_error": "In our tests on 17 crystals with gaps over 1.5 eV in r²SCAN, a main entry was typically 15% from the one measured with infrared light and at worst 3 times it, in NaNO₂, and small entries were far rougher."}, "notes": ["The response has local fields but no excitons, and keeps r²SCAN's own gap, which is about 2.2 eV on its k-mesh, though a mesh can miss the band edges.", "d is half of χ⁽²⁾, in Voigt's notation with x, y and z along a, b and c. Symmetry, and Kleinman's at low frequency, gives the entries that aren't listed, and all change sign in the inverted crystal.", "A powder's d is Kurtz and Perry's root mean square over orientations, which ignores phase matching. The largest d is a size, without its sign.", "The remaining notes are on the crystal's structure and ground state.", "The gap in r²SCAN is typically 20 to 30% too narrow, by our tests."], "caution": "Some of these results are doubtful; see the notes after them.", "values": {"powder_d_pm_per_V": 12.1, "largest_d_with_pump_and_harmonic_polarised_alike_pm_per_V": 14.5, "light_polarised_for_that_d": "at θ = 44° from z, at any φ", "d_pm_per_V": {"d31": -10.3, "d33": -10.2}, "refractive_indices_for_light_polarised": {"across c": 2.383, "along c": 2.252}, "miller_ratio_pm_per_V": 0.135}, "structure": {"cell": {"a": 7.912, "c": 8.123}, "sites": [["Ba", "2a", 0, 0, 0], ["Ba", "4b", 0, 0.5, 0.0006], ["Sr", "2a", 0, 0, 0.5089], ["Ti", "8c", 0.2492, 0.2492, 0.2591], ["O", "8c", 0.2466, 0.2466, 0.4848], ["O", "8d", 0.2476, 0, 0.7399], ["O", "8d", 0.2492, 0, 0.2408]], "relaxed_in": "r²SCAN", "starting_structure": "an ordered model of a disordered alloy, made by putting other elements into a structure from the Materials Project or the Crystallography Open Database and relaxing it with the learned potential PET-OMat"}, "ground_state": {"method": "r²SCAN", "program": "dft", "energy_above_hull_meV_per_atom": 6, "magnetic_order": "none"}, "notes_on_the_results": {"notes": ["Miller's ratio is the powder's d over the cube of the mean linear susceptibility. The run bounds its own numerical error at 0.01 pm/V in an entry of d.", "A vibration at Γ is imaginary, at 106i cm⁻¹, so in r²SCAN the crystal would distort, unless zero-point motion or heat holds it. The values are for the structure as it stands."]}, "run_times": {"this_property": ["r²SCAN DFPT Raman tensors and χ⁽²⁾ with their ground state (20 atoms, 4×4×4 k-mesh, further k-points of its own for the field's response): 2.0 min on 16 vCPUs (AMD EPYC)."]}}